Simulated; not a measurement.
{"formula": "TiIrSn", "space_group": "Cm", "property": "electric field gradients and quadrupole couplings", "method": {"name": "r²SCAN", "program": "dft", "known_error": "These runs use's own PAW data, which differ from the ground state's."}, "notes": ["The gradients are for atoms at rest. Vzz is the tensor's principal value of largest size. A coupling is the size of eQVzz/h, for the isotope's tabulated quadrupole moment Q (Stone, IAEA, INDC(NDS)-0833, 2021). A site's number counts its element's sites in the structure's order.", "Spin–orbit coupling is left out, which can move the gradients at and beside Ir and Sn. In our tests it moved some heavy elements' by next to nothing, and Bi's in Bi₂Se₃ by over half.", "The remaining notes are on the crystal's structure and ground state.", "In an intermetallic compound, boride, carbide or silicide of a transition metal, the gap in r²SCAN can be too wide as well as too narrow."], "caution": "Some of these results are doubtful; see the notes after them.", "values": {"sites": {"Ti1": {"Vzz_1e21_V_per_m2": 6.03, "asymmetry": 0.0, "isotope": "49Ti", "quadrupole_coupling_size_MHz": 36.0, "highest_NQR_line_MHz": 7.72}, "Ti2": {"Vzz_1e21_V_per_m2": -1.47, "asymmetry": 0.14, "isotope": "49Ti", "quadrupole_coupling_size_MHz": 8.76, "highest_NQR_line_MHz": 1.87}, "Ir1": {"Vzz_1e21_V_per_m2": 15.0, "asymmetry": 0.98, "isotope": "191Ir", "quadrupole_coupling_size_MHz": 295, "highest_NQR_line_MHz": 170}, "Ir2": {"Vzz_1e21_V_per_m2": 15.7, "asymmetry": 0.15, "Vzz_axis": "along c", "isotope": "191Ir", "quadrupole_coupling_size_MHz": 310, "highest_NQR_line_MHz": 156}, "Sn1": {"Vzz_1e21_V_per_m2": 4.18, "asymmetry": 0.29}, "Sn2": {"Vzz_1e21_V_per_m2": 20.9, "asymmetry": 0.17}}}, "structure": {"cell": {"a": 7.661, "b": 4.566, "c": 7.47, "beta": 120.5}, "sites": [["Ti", "2a", 0, 0, 0], ["Ti", "2a", 0.0903, 0, 0.5097], ["Ir", "2a", 0.2854, 0, 0.911], ["Ir", "2a", 0.3388, 0, 0.3552], ["Sn", "2a", 0.5537, 0, 0.7705], ["Sn", "2a", 0.6422, 0, 0.2812]], "relaxed_in": "r²SCAN", "starting_structure": "a guess, made by putting other elements into another crystal's structure, and relaxing or resizing it with learned potentials"}, "ground_state": {"method": "r²SCAN", "program": "dft", "energy_above_hull_meV_per_atom": 0, "magnetic_order": "none"}, "notes_on_the_results": {"notes": ["By Löwdin's projections in the DFT code, Ir1's d orbitals hold 8.07 electrons, and dxy + dx²−y² − (dxz + dyz)/2 − dz² is 0.00, with z along the axis of Vzz; Ir2's d orbitals hold 8.10 electrons, and dxy + dx²−y² − (dxz + dyz)/2 − dz² is −0.01, with z along the axis of Vzz. These counts move charge from anions to cations, so they compare only between sites with like neighbours, and to about 0.03 electron. A positive imbalance makes Vzz more positive, but uneven p orbitals, which aren't counted, often outweigh it.", "The gradient at Ir1 and Ir2 is less sure than the known error says.", "Where the asymmetry is near 1, Vzz's sign and axis say little."]}, "run_times": {"this_property": ["r²SCAN single point with electric field gradients (6 atoms, 324 k-points): 30 s on 4 vCPUs (Intel Xeon).", "r²SCAN single point (6 atoms, 324 k-points): 31 s on 4 vCPUs (AMD EPYC).", "Together these used 4.1 vCPU-minutes."]}}